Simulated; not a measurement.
{"material": "amorphous W₅₈Ni₂₈Si₁₄", "family": "amorphous metals", "design": {"base": "W", "second": "Si", "second_percent": 14, "third": "Ni", "third_percent": 28, "fourth": null, "fourth_percent": 0}, "nominal_atomic_percent": {"Ni": 28.0, "Si": 14.0, "W": 58.0}, "method": "One cell of this glass, which learned potentials quenched from the melt and DFT then relaxed. One cell's values scatter about the glass's. So fast a quench leaves more disorder than a real glass has, and the composition may really crystallise or unmix. VASP then calculated the cells in r²SCAN at one k-point, without spin. A cell counts as relaxed if no force is over 0.15 eV/Å. For the moduli, our DFT code relaxed the atoms of this cell further, to a tolerance of 0.01 eV/Å, in r²SCAN at one k-point, at VASP's volume and with spin treated as in VASP. No atom moved by more than 0.02 Å. Our DFT code then relaxed the atoms again under each of six strains, at ±1%. A cell gives no moduli if an atom then moves by over 0.15 Å. One k-point is coarse for a metal, so a finer mesh could move the moduli either way. The moduli are Voigt's averages, an upper bound. Neighbours are counted within the mean of their solid-angle shells, and their means are over the atoms. The mean bond length averages each kind of bond's median. The formation energy is from the elements' crystals and molecules, whose runs had their own cutoff and k-meshes, with no correction.", "check_against_measurements": {"summary": "Against measurements on amorphous metals, this method's mean error, and its root-mean-square error in a change, were: density 3% high and 9% (31 cases); Young's modulus 9% low and 17% (58 cases, and 2 with no value). Over amorphous materials of all sorts, they were 1% high and 2% for 50 bond lengths, and 1% high and 13% for 53 coordination numbers. No formation energy or thermal conductivity was compared. Magnetisations were compared almost only for alloys rich in Fe, Co and Ni. The spins start parallel, so a dilute alloy can keep a moment here and really be no ferromagnet, as Co₄₅Y₅₅ did, with 0.12 T. Moduli for which DFT relaxed the atoms under strain, as here, weren't compared with measurements. In those that were, a learned potential proposed how the atoms shift, which relaxes them less fully, and so gives stiffer values. So this record's method is probably further below measured moduli, on average, than that comparison shows.", "properties": {"density": {"bar": "missed, with an error in a change of 9%, against a bar of 5.5% and 80% for predicting no change", "least_change_taken_as_resolved": "10%"}, "Young's modulus": {"bar": "unchecked", "least_change_taken_as_resolved": "22%"}}}, "atoms_in_the_cell": {"Ni": 28, "Si": 14, "W": 58}, "density_g_per_cm3": 15.033, "youngs_modulus_gpa": 172.655, "mean_coordination": 12.5, "mean_bond_length_angstrom": 2.73, "formation_energy_ev_per_atom": 0.112, "bulk_modulus_gpa": 261.991, "shear_modulus_gpa": 62.099, "failures": [], "structure_from_the_learned_potential": {"cubic_cell_side_angstrom": 11.199, "positions_angstrom": {"Ni": [[9.805, 1.507, 10.055], [2.837, 4.116, 10.336], [1.858, 0.108, 6.604], [2.523, 3.408, 8.169], [7.666, 5.21, 1.212], [10.986, 4.666, 1.707], [10.797, 6.557, 10.937], [3.288, 2.786, 3.28], [3.476, 1.192, 7.865], [5.82, 1.659, 2.424], [6.299, 8.52, 6.722], [8.358, 1.454, 6.232], [5.11, 7.052, 10.434], [9.127, 7.647, 4.204], [0.634, 2.95, 10.257], [9.502, 0.337, 7.972], [0.606, 7.139, 2.051], [10.883, 10.29, 9.487], [4.313, 7.599, 5.771], [0.226, 10.514, 4.599], [9.483, 3.328, 5.071], [4.635, 4.369, 7.092], [1.981, 5.055, 2.701], [5.979, 9.24, 11.026], [8.116, 9.128, 0.91], [8.074, 6.9, 6.28], [7.619, 4.278, 9.368], [9.868, 10.767, 0.306]], "Si": [[1.365, 5.227, 0.37], [6.469, 8.655, 8.989], [4.041, 5.484, 8.96], [9.759, 8.565, 10.595], [3.039, 7.597, 1.687], [0.699, 0.702, 2.663], [6.114, 4.12, 2.387], [6.043, 4.989, 10.813], [2.669, 4.669, 4.825], [8.096, 9.422, 3.085], [5.899, 5.971, 5.824], [9.455, 5.179, 6.157], [4.722, 1.217, 4.337], [0.062, 8.307, 4.221]], "W": [[2.496, 7.009, 10.237], [0.995, 8.879, 0.105], [2.176, 7.062, 4.206], [1.869, 2.802, 1.238], [2.458, 0.341, 4.352], [6.488, 6.249, 8.276], [9.012, 9.74, 5.548], [0.706, 5.11, 8.94], [5.685, 1.778, 6.683], [0.587, 3.014, 3.728], [2.306, 10.132, 8.859], [6.485, 7.97, 4.277], [11.132, 9.931, 7.083], [7.514, 2.693, 0.244], [3.491, 0.514, 1.856], [3.108, 1.465, 10.235], [7.17, 10.706, 7.319], [10.978, 1.427, 6.024], [7.937, 10.659, 9.99], [5.08, 10.865, 8.887], [3.557, 9.742, 0.095], [6.194, 7.4, 1.682], [10.365, 9.636, 2.289], [4.613, 2.956, 0.692], [11.074, 7.023, 6.381], [4.316, 10.491, 6.168], [9.783, 3.112, 7.957], [6.716, 10.899, 4.642], [2.771, 2.444, 5.897], [9.276, 6.896, 1.836], [1.092, 0.307, 0.149], [0.617, 4.046, 6.372], [9.385, 5.985, 8.548], [10.402, 2.021, 1.209], [10.806, 5.555, 4.018], [7.263, 2.41, 4.275], [5.145, 2.942, 9.204], [0.502, 7.909, 8.702], [8.089, 0.562, 1.776], [3.957, 5.418, 1.024], [3.927, 8.188, 8.242], [7.701, 5.42, 3.986], [5.865, 10.183, 2.14], [4.126, 9.108, 3.685], [5.156, 3.779, 4.775], [7.861, 6.917, 10.548], [8.96, 3.588, 2.57], [7.489, 1.813, 8.812], [2.113, 8.845, 6.071], [9.498, 0.91, 3.875], [8.886, 8.696, 8.111], [5.778, 0.677, 11.144], [0.794, 1.354, 8.466], [1.772, 9.559, 2.637], [7.339, 3.997, 6.779], [4.577, 6.085, 3.475], [2.325, 6.151, 7.078], [9.695, 4.192, 10.753]]}}, "structure_relaxed_by_dft": {"cubic_cell_side_angstrom": 11.194, "positions_angstrom": {"Ni": [[9.823, 1.51, 9.966], [2.842, 4.095, 10.396], [1.88, 0.096, 6.501], [2.507, 3.399, 8.206], [7.705, 5.159, 1.231], [10.957, 4.563, 1.768], [10.778, 6.57, 10.891], [3.328, 2.913, 3.284], [3.481, 1.183, 7.811], [5.816, 1.674, 2.46], [6.027, 8.328, 7.099], [8.327, 1.42, 6.188], [5.053, 6.993, 10.596], [9.091, 7.632, 4.37], [0.629, 2.939, 10.263], [9.458, 0.307, 7.905], [0.689, 7.096, 1.91], [10.854, 10.298, 9.422], [4.241, 7.614, 5.816], [0.263, 10.445, 4.485], [9.494, 3.324, 5.091], [4.642, 4.333, 7.146], [1.911, 4.977, 2.721], [5.832, 9.18, 11.082], [8.077, 9.134, 0.825], [7.956, 6.931, 6.407], [7.667, 4.196, 9.382], [9.85, 10.775, 0.301]], "Si": [[1.264, 5.124, 0.37], [6.551, 8.588, 9.158], [4.02, 5.452, 9.022], [9.753, 8.573, 10.573], [3.878, 7.939, 1.425], [0.589, 0.597, 2.554], [6.096, 4.163, 2.38], [6.013, 4.946, 10.883], [2.551, 4.729, 4.836], [8.042, 9.2, 3.021], [5.851, 6.032, 5.923], [9.379, 5.267, 6.073], [4.662, 1.206, 4.341], [0.09, 8.217, 4.122]], "W": [[2.454, 6.919, 10.364], [1.023, 8.914, 0.013], [2.289, 7.122, 4.023], [1.861, 2.712, 1.276], [2.37, 0.455, 4.242], [6.439, 6.138, 8.425], [9.1, 9.944, 5.401], [0.738, 5.086, 8.936], [5.699, 1.759, 6.629], [0.604, 2.938, 3.769], [2.278, 10.186, 8.716], [6.454, 8.363, 4.696], [11.104, 9.877, 7.026], [7.509, 2.658, 0.239], [3.507, 0.617, 1.862], [3.085, 1.519, 10.193], [7.171, 10.563, 7.169], [10.954, 1.34, 5.997], [7.922, 10.667, 9.967], [5.114, 10.817, 8.82], [3.442, 9.989, 11.097], [6.457, 7.371, 1.835], [10.344, 9.505, 2.215], [4.61, 2.989, 0.716], [11.164, 6.972, 6.351], [4.37, 10.403, 6.233], [9.71, 3.079, 7.862], [6.772, 11.018, 4.485], [2.768, 2.481, 5.889], [9.315, 6.914, 1.892], [1.037, 0.363, 0.033], [0.543, 4.055, 6.44], [9.423, 5.946, 8.529], [10.336, 2.011, 1.161], [10.816, 5.529, 4.02], [7.228, 2.495, 4.291], [5.147, 2.884, 9.211], [0.612, 7.928, 8.663], [8.046, 0.539, 1.761], [3.829, 5.412, 1.238], [3.795, 8.097, 8.343], [7.663, 5.407, 4.057], [5.831, 10.18, 2.094], [4.119, 9.236, 3.771], [5.108, 3.856, 4.796], [7.889, 6.816, 10.563], [8.941, 3.588, 2.596], [7.463, 1.761, 8.749], [2.105, 8.799, 6.051], [9.512, 0.971, 3.828], [8.898, 8.71, 8.08], [5.742, 0.664, 11.124], [0.813, 1.369, 8.407], [1.834, 9.531, 2.496], [7.314, 4.016, 6.79], [4.761, 6.246, 3.583], [2.397, 6.102, 7.093], [9.728, 4.216, 10.738]]}}, "run_times": ["tight r²SCAN relaxation in our DFT code, 6 runs (100 atoms): 30 to 94 s each on 16 vCPUs (AMD EPYC, Intel Xeon).", "r²SCAN relaxations in our DFT code at a strain of each sign, 22 runs (100 atoms): 62 to 446 s each on 16 vCPUs (AMD EPYC, Intel Xeon)."]}